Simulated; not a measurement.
{"material": "A free film of polar orthorhombic (Pca2₁) Hf0.5Zr0.5O2 with (111) faces, 2 layers of cations thick, at its crystal's own lattice, with 4 × (H2O taken up) on each face of the cell, with 1 × (H⁺ taken off on the polarisation's positive face and H⁺ added on its negative one) in the cell", "series": ["A free film of polar orthorhombic (Pca2₁) Hf0.5Zr0.5O2 with (111) faces, at its crystal's own lattice, with 4 × (H2O taken up) on each face of the cell, with 1 × (H⁺ taken off on the polarisation's positive face and H⁺ added on its negative one) in the cell. What changes is the thickness.", "A free film of a compound in the phase polar orthorhombic (Pca2₁) with (111) faces, 2 layers of cations thick, at its crystal's own lattice, with 4 × (H2O taken up) on each face of the cell, with 1 × (H⁺ taken off on the polarisation's positive face and H⁺ added on its negative one) in the cell. What changes is the compound.", "A free film of polar orthorhombic (Pca2₁) Hf0.5Zr0.5O2 with (111) faces, 2 layers of cations thick, at its crystal's own lattice, with 4 × (H2O taken up) on each face of the cell. What changes is what cancels the polarisation's bound charge."], "method": "Plane-wave PAW DFT in VASP 6.6.1, with static nuclei and a 600 eV cutoff, on a neutral periodic film of Zr4Hf4O24H16 with 14 Å of vacuum and a dipole correction. It was cut from the crystal's r²SCAN+rVV10 structure (indexed on a cell of 5.248, 5.039 and 5.061 Å at 90.0°, 90.2° and 90.0°), with a face of 7.142 × 7.275 Å at 60.9°. Hf and Zr fill alternate planes, which cross the film. Energies are on a 1×2 k-mesh that is shifted off Γ. Levels are on a 2×2 one with Γ, which can miss a band's edge, and so are HSE06's energies, as differences from r²SCAN+rVV10's. One-shot HSE06 is HSE06's energy and levels on r²SCAN+rVV10's orbitals, without self-consistency. There is no vibrational energy, substrate or electrode. The learned potential PET-MAD, with an electrostatic term of ours, relaxed 1568 arrangements of a face on 1 cut of the crystal, with the inside held, and then 48 whole films. It also relaxed 9 starts made from the forms that like films take at another thickness or strain, in a smaller cell or in a like compound, or from its own with Hf and Zr exchanged. This film comes from such a start. With steps from PET-MAD, r²SCAN+rVV10 relaxed 4 structures, and this is the lowest that keeps the phase. The others ended +0.05, +0.06 and +0.09 eV from it. No larger cell was searched, and no other phase unless this film or a like one fell into it. Every atom was free, with no symmetry. The other functionals' values are single points on that structure and on its crystal's. By our own marks, a film keeps its phase if at most a twentieth of its middle layers' bonds break, as few are new, and as vectors they lie within 0.35 Å of the crystal's on average. A bond that moves by over 1.2 Å counts as broken.", "known_errors": ["We have no measured energy for this sort of ending.", "The crystals' ionisation energies in HSE06, one-shot or self-consistent, against 9 from photoemission on oxides and GaN: 7% off on average (our mark is 10%), and 3 are too large in size; the changes between them are 71% off (mark 50%), and 24 of 27 go the right way. This missed our marks.", "A search with twice the effort, from another seed, found a lower form, by over 0.02 J/m², in 3 of 34 films with an ending or moved ions that keep their phase. The largest gain was 0.09 J/m², or 8% of their mean surface energy.", "The records give the forms so found, but a film with no such start may have missed as much.", "With hydrogen on the faces, the levels depend on which of several nearly tied arrangements is lowest. In 33 of our first 94 watered films with several forms, those within 0.1 eV of each other differed by over 0.5 eV in the vacuum's step, and by up to 1.9 eV, or 30% of an ionisation energy.", "In PBEsol, Quantum ESPRESSO's energies for each area differ from VASP's by 1.1% on average, in 82 of our bare films.", "On average over the 306 of our bare Hf0.5Zr0.5O2 films that had both, one-shot HSE06 differs from self-consistent HSE06 by 0.2% in the energy for each area, +0.05 eV (+0.6%) in the ionisation energy and +0.13 eV (+2.4%) in the gap."], "doubts": ["Some of these results are doubtful; see the notes after them."], "thickness_at_the_crystal's_density_nm": 0.59, "r²SCAN+rVV10_phase": "Of the 31 bonds that its middle has as cut, it has broken 0, and it has made 0 new. As vectors they lie 0.10 Å from the crystal's. The coordination there is 6.7. So it keeps its phase.", "energies": {"about": "The film's energy over that of its crystal and the gases, for the area of its two faces, so it's their mean. The cell takes up 8 H2O, as free molecules at 0 K.", "surface_energy_J_per_m2": {"r²SCAN+rVV10": -0.288, "r²SCAN": -0.314, "PBEsol": -0.395, "LDA": -0.72, "one-shot HSE06": -0.178, "HSE06": -0.185}, "the_compound's_usual_phase": "monoclinic (P2₁/c)", "the_film's_energy_over_that_phase's_crystal_and_the_gases_meV_per_cation": {"r²SCAN+rVV10": -165.4, "r²SCAN": -167.9, "PBEsol": -224.9, "LDA": -467.0, "one-shot HSE06": -60.0, "HSE06": -64.8}, "its_own_crystal's_part_of_that_meV_per_cation": {"r²SCAN+rVV10": 38.7, "r²SCAN": 54.6, "PBEsol": 55.2, "LDA": 43.3, "one-shot HSE06": 66.1, "HSE06": 66.5}, "coverage": "8.81 × (H2O taken up) per nm²", "energy_of_the_change_from_the_bare_film_eV": {"for": "the whole cell", "r²SCAN+rVV10": -10.3, "r²SCAN": -9.145, "PBEsol": -9.247, "LDA": -12.435, "one-shot HSE06": -7.743, "HSE06": -7.768, "methods_agree_on_the_sign": "yes"}}, "r²SCAN+rVV10_stress": {"about": "The film's stress beyond its crystal's, as the mean of its two faces. It's positive where a face would shrink, and x is along the cell's first axis.", "surface_stress_N_per_m": {"xx": 0.78, "yy": 0.82, "xy": -0.01}}, "r²SCAN+rVV10_polarisation": {"the_crystal's_bound_charge_by_formal_charges": "0.87 e on each face of the cell (31 μC/cm²), positive on the bottom", "opposite_charge_of_the_moved_ions_e": 1, "cations'_mean_shift_against_the_anions_along_x_y_and_the_normal_A": {"in_the_crystal": [0.204, -0.127, -0.16], "in_the_film's_middle": [0.21, -0.143, -0.181]}, "about_that_shift": "The film's is only rough, and can be about 0.1 Å off. It's taken from the anions that are bonded to its middle cations, so it weighs them unevenly and takes in the next layers too."}, "levels_eV": {"the_top's_vacuum_over_the_bottom's": {"r²SCAN+rVV10": -0.77, "r²SCAN": -0.77, "PBEsol": -0.73, "LDA": -0.74, "HSE06": -0.8}, "about_the_edges": "Against the vacuum beside each face. The film's own edges are its last filled and first empty levels, wherever in the film they lie. The crystal's edges are those of the bulk, placed by the mean potential at the middle layers' cations, so they leave out surface states and confinement.", "the_film's_own_edges": {"r²SCAN+rVV10": {"top": {"ionisation_energy": 5.39, "electron_affinity": 0.73}, "bottom": {"ionisation_energy": 6.16, "electron_affinity": 1.5}, "gap": 4.67}, "one-shot HSE06": {"top": {"ionisation_energy": 6.18, "electron_affinity": 0.45}, "bottom": {"ionisation_energy": 6.95, "electron_affinity": 1.22}, "gap": 5.73}, "HSE06": {"top": {"ionisation_energy": 6.14, "electron_affinity": 0.6}, "bottom": {"ionisation_energy": 6.93, "electron_affinity": 1.4}, "gap": 5.53}}, "the_crystal's_edges": {"r²SCAN+rVV10": {"top": {"ionisation_energy": 5.41, "electron_affinity": 0.86}, "bottom": {"ionisation_energy": 6.18, "electron_affinity": 1.63}, "gap": 4.55}, "one-shot HSE06": {"top": {"ionisation_energy": 6.16, "electron_affinity": 0.38}, "bottom": {"ionisation_energy": 6.93, "electron_affinity": 1.15}, "gap": 5.78}, "HSE06": {"top": {"ionisation_energy": 6.13, "electron_affinity": 0.44}, "bottom": {"ionisation_energy": 6.93, "electron_affinity": 1.24}, "gap": 5.69}}, "change_in_the_crystal's_ionisation_energy_from_the_bare_film_as_the_faces'_mean": {"r²SCAN+rVV10": -1.45, "one-shot HSE06": -1.45, "HSE06": -1.43, "methods_agree_on_the_sign": "yes"}}, "r²SCAN+rVV10_structure": {"about": "Coordinations are Hoppe's effective ones, with their weighted bond lengths. An anion's charge is Bader's, with its hydrogens'. A face's anions are those down to 1.2 Å under its outer layer of cations.", "space_group_within_0.05_A": "P1", "its_cut_leaves_two_like_faces": false, "the_crystal": {"coordination": 6.8, "bond_A": 2.139, "bader_charge_e": 2.67, "anions": ["4 O on 3 cations at 2.11 Å, -1.33 e", "4 O on 4 cations at 2.18 Å, -1.35 e"]}, "layers_of_cations_from_the_top": {"coordination": [6.7, 6.7], "bond_A": [2.14, 2.146], "bader_charge_e": [2.67, 2.67]}, "spacings_between_them_A": [2.947], "their_changes_from_the_crystal's_percent": [-0.1], "each_face's_anions_and_any_foreign_ones_inside": {"top": ["4 O on 3 cations at 2.12 Å, -1.32 e", "2 O on 4 cations at 2.17 Å, -1.33 e", "1 OH on 1 cation at 2.19 Å, -0.69 e", "2 OH on 2 cations at 2.21 Å, -0.70 e", "1 OH2 on 0 cations, -0.02 e", "2 OH2 on 1 cation at 2.32 Å, +0.00 e"], "bottom": ["4 O on 3 cations at 2.13 Å, -1.32 e", "2 O on 4 cations at 2.16 Å, -1.33 e", "2 OH on 1 cation at 2.11 Å, -0.68 e", "1 OH on 2 cations at 2.19 Å, -0.70 e", "2 OH2 on 1 cation at 2.29 Å, -0.01 e"]}, "cell_A": [[7.142, 0.0, 0.0], [3.541, 6.355, 0.0], [0.0, 0.0, 24.2]], "fractional_positions": {"H": "0.6792 0.4731 0.7110; 0.5870 0.4864 0.6489; 0.9140 0.2058 0.6478; 0.7999 0.6003 0.6374; 0.1442 0.1102 0.6247; 0.2838 0.6448 0.6218; 0.7901 0.8111 0.6095; 0.2949 0.3781 0.5987; 0.6412 0.1703 0.5947; 0.0367 0.0788 0.3259; 0.6060 0.4469 0.3189; 0.4388 0.7754 0.3111; 0.8518 0.5072 0.3099; 0.0654 0.5304 0.3088; 0.5485 0.2784 0.2955; 0.0168 0.8070 0.2890", "O": "0.7232 0.4489 0.6730; 0.0275 0.0787 0.6297; 0.8673 0.6564 0.6117; 0.4193 0.5288 0.6101; 0.2355 0.3005 0.5787; 0.7024 0.0424 0.5729; 0.3015 0.9119 0.5514; 0.7804 0.3762 0.5470; 0.1058 0.7102 0.5330; 0.6584 0.7440 0.5022; 0.1162 0.2303 0.4882; 0.4838 0.3213 0.4869; 0.9043 0.0099 0.4563; 0.3708 0.7163 0.4401; 0.9733 0.5898 0.4376; 0.4454 0.0438 0.4290; 0.7779 0.3951 0.4095; 0.3162 0.4052 0.3824; 0.7758 0.9073 0.3705; 0.1242 0.0260 0.3586; 0.5654 0.6736 0.3302; 0.0046 0.4297 0.3184; 0.6584 0.2887 0.3163; 0.1357 0.6909 0.3071", "Hf": "0.9821 0.0460 0.5327; 0.9694 0.5235 0.5268; 0.6492 0.7259 0.4088; 0.6369 0.2051 0.4067", "Zr": "0.4596 0.5915 0.5235; 0.4449 0.0701 0.5169; 0.1244 0.2775 0.4031; 0.1154 0.7444 0.3942"}}, "notes_on_the_results": {"doubts": ["Its polar shift is only rough, and can be off by up to 40% of the crystal's. It's taken from its middle cations' bonded anions alone, as the film is too thin or too rearranged for their whole cages.", "Some of its molecules are on no cation, and can turn at little cost, so its levels and the vacuum's step are those of just one of many nearly tied arrangements."]}, "run_times": ["a crystal's r²SCAN+rVV10 relaxation in VASP, with steps from PET-MAD, 2 runs (12 atoms): 255 to 281 s each on 16 vCPUs (AMD EPYC, Intel Xeon).", "a search of the faces with the learned potential PET-MAD, 5 runs (24 to 48 atoms): 130 to 1,267 s each on 16 vCPUs (AMD EPYC, Intel Xeon).", "a film's r²SCAN+rVV10 relaxation in VASP, with steps from PET-MAD, 4 runs (48 atoms): 244 to 467 s each on 16 vCPUs (AMD EPYC, Intel Xeon).", "relaxations with the learned potential PET-MAD, 4 runs (24 to 48 atoms): 29 to 51 s each on 8 vCPUs (AMD EPYC, Intel Xeon).", "a film's single points in VASP, in r²SCAN+rVV10, r²SCAN, PBEsol and the LDA, with Bader's charges by critic2 (48 atoms): 630 s on 16 vCPUs (AMD EPYC).", "a film's one-shot HSE06 single point in VASP, after one in r²SCAN+rVV10, 2 runs (24 to 48 atoms): 212 to 504 s each on 16 vCPUs (Intel Xeon).", "a film's HSE06 single point in VASP, after one in r²SCAN+rVV10 (48 atoms): 2,024 s on 32 vCPUs (Intel Xeon).", "a crystal's single points in VASP, in r²SCAN+rVV10, r²SCAN, PBEsol and the LDA, with Bader's charges by critic2 (12 atoms): 248 s on 8 vCPUs (AMD EPYC).", "a crystal's one-shot HSE06 single point in VASP, after one in r²SCAN+rVV10, 3 runs (12 atoms): 174 to 248 s each on 8 vCPUs (AMD EPYC).", "a crystal's HSE06 single point in VASP, after one in r²SCAN+rVV10, 3 runs (12 atoms): 929 to 1,592 s each on 32 vCPUs (AMD EPYC).", "a crystal's single points in VASP, in r²SCAN+rVV10, r²SCAN, PBEsol and the LDA, with Bader's charges by critic2, 2 runs (12 atoms): 169 to 322 s each on 16 vCPUs (AMD EPYC).", "a film's r²SCAN+rVV10 relaxation in VASP, with steps from PET-MAD (24 atoms): 508 s on 8 vCPUs (AMD EPYC).", "a film's single points in VASP, in r²SCAN+rVV10, r²SCAN, PBEsol and the LDA, with Bader's charges by critic2 (24 atoms): 509 s on 8 vCPUs (AMD EPYC).", "a film's HSE06 single point in VASP, after one in r²SCAN+rVV10 (24 atoms): 1,922 s on 16 vCPUs (AMD EPYC).", "a molecule's r²SCAN+rVV10 relaxation in VASP, and its single points in the other functionals (3 atoms): 457 s on 16 vCPUs (AMD EPYC)."]}